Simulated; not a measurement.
{"material": "amorphous Si₈₄B₁₆ oxynitride with 52% N", "nominal_atomic_percent": {"B": 6.34, "N": 31.4, "O": 28.98, "Si": 33.28}, "how_its_cells_were_made": "The learned potential PET-MAD-S 1.6 cooled 6 melts of about 97 atoms (starting temperature 3900 to 4400 K) at 110 to 120 K/ps, with its pressure corrected to DFT's, to 45% of their starting temperature, and then to 300 K in a few ps. VASP, in r²SCAN+rVV10 without spin, then relaxed each glass's atoms and volume at 0 K. Springs kept the hot anions from pairing. So fast a quench leaves more disorder than a real glass has, and the composition may really crystallise or unmix.", "caution": "Some of these results are doubtful; see the notes after them.", "cell": "Number 4 of 6. One cell's values scatter about the glass's.", "atoms_in_the_cell": {"B": 6, "N": 30, "O": 28, "Si": 32}, "structure": {"method": "A learned potential's quench, last relaxed in r²SCAN+rVV10 by our DFT code.", "cubic_cell_side_angstrom": 10.534, "positions_angstrom": {"B": [[8.85, 0.63, 9.97], [3.76, 5.13, 7.22], [7.32, 3.03, 1.59], [3.82, 8.55, 1.11], [5.55, 2.1, 2.98], [1.99, 2.79, 1.73]], "N": [[5.66, 0.75, 2.31], [1.83, 8.67, 3.64], [9.5, 8.25, 4.05], [7.47, 10.32, 4.8], [5.91, 3.11, 2.01], [8.32, 2.81, 5.01], [1.75, 5.84, 4.51], [0.16, 6.89, 6.41], [8.32, 5.9, 5.2], [2.33, 5.0, 7.07], [7.73, 0.84, 9.36], [3.28, 8.22, 5.54], [0.5, 2.39, 1.91], [3.81, 6.36, 3.31], [10.43, 4.11, 5.61], [5.67, 2.24, 4.46], [0.35, 8.22, 1.34], [4.57, 3.84, 7.05], [3.06, 2.21, 1.11], [4.47, 6.45, 7.51], [5.05, 8.35, 1.87], [1.86, 4.21, 2.31], [1.05, 8.81, 9.6], [9.88, 0.29, 0.26], [5.76, 8.62, 7.14], [9.31, 4.73, 2.92], [7.5, 4.26, 0.82], [8.2, 1.82, 1.82], [10.04, 10.42, 2.96], [6.75, 6.1, 2.88]], "O": [[2.65, 3.28, 9.27], [3.61, 3.79, 4.38], [0.35, 4.11, 8.54], [9.32, 6.04, 9.13], [8.3, 8.27, 6.45], [1.3, 6.16, 10.03], [8.34, 6.75, 0.95], [9.19, 2.26, 7.55], [6.87, 3.2, 8.34], [5.01, 5.73, 1.05], [3.11, 7.6, 0.5], [6.9, 6.88, 9.16], [1.67, 2.31, 7.07], [10.23, 4.54, 0.55], [1.0, 10.28, 7.44], [2.43, 0.62, 9.43], [2.37, 0.44, 5.36], [5.8, 5.05, 5.15], [4.69, 1.83, 9.21], [3.28, 9.0, 8.13], [4.17, 10.1, 3.94], [6.85, 1.24, 6.76], [8.87, 8.58, 9.84], [5.14, 4.24, 9.78], [10.44, 1.25, 5.56], [6.35, 7.76, 4.79], [7.74, 9.59, 2.16], [3.44, 9.87, 1.28]], "Si": [[8.62, 9.67, 3.64], [3.22, 1.92, 10.03], [8.37, 7.05, 9.91], [7.18, 0.49, 1.77], [5.95, 7.14, 7.95], [10.23, 9.15, 0.02], [7.11, 1.53, 5.17], [2.82, 9.62, 4.66], [0.05, 5.2, 9.68], [5.26, 3.21, 8.54], [2.65, 7.23, 4.26], [4.02, 8.13, 7.01], [2.8, 4.91, 3.52], [9.03, 4.44, 4.62], [0.27, 8.81, 2.97], [6.94, 8.9, 5.83], [1.53, 7.6, 0.16], [6.79, 6.19, 4.56], [8.05, 5.48, 1.91], [9.93, 1.16, 1.81], [7.69, 1.86, 8.03], [1.97, 9.84, 8.66], [5.2, 6.69, 2.34], [1.23, 0.93, 6.39], [4.95, 3.67, 5.31], [1.8, 3.63, 7.98], [5.73, 4.33, 0.74], [0.15, 4.07, 2.04], [9.36, 7.31, 5.58], [9.7, 2.61, 6.04], [4.64, 9.94, 2.43], [0.96, 5.52, 6.0]]}}, "density": {"method": "The volume that VASP's r²SCAN+rVV10 gave after the learned potential's quench.", "known_error": "It was 4% from the measured density (root mean square) in 45 oxide glasses and dense films.", "g_per_cm3": 2.6}, "thermal_conductivity": {"method": "Calculated by the harmonic theory of Allen and Feldman, in r²SCAN+rVV10 without spin, by our plane-wave PAW DFT code. That relaxed the cell's atoms again at its volume, to 0.003 eV/Å, and found its force constants by perturbation theory, at 500 eV and Γ. They were interpolated to 4×4×4 wavevectors, with the long-ranged forces of the Born charges. A mode's diffusivity sums its couplings to the others by the heat flux, and we gave that sum's delta function a Gaussian's standard deviation of 1.8 meV, which is four spacings of the lower half of the modes. The modes have Bose–Einstein statistics, and the structure is frozen at every temperature. Anharmonicity, the long free paths of sound waves, any electrons' heat and a film's interfaces are left out.", "known_error": "It usually reads low, and it failed its check on films. For about 55 bulk oxide glasses at room temperature, it gave a median 0.8 of the measured value, and 0.65 to 1.1 for eight in ten. About a quarter of those were measured as diffusivities, which we multiplied by our own heat capacities. For 19 oxide and nitride films the median was 0.8 too, but that range was 0.5 to 1.6, and it predicted the changes between one laboratory's films no better than assuming none. In–Zn and In–Ga–Zn oxides read 0.45 to 0.75, and no oxide of Hf or Zr could be checked. Other temperatures are nearly unchecked, and the cold values can be much lower still, as Si₃N₄'s was at 100 K.", "at_300_k_w_per_m_k": 1.04, "along_x_y_and_z_at_300_k_w_per_m_k": [1.09, 1.09, 0.924], "by_temperature_w_per_m_k": {"100 K": 0.438, "150 K": 0.658, "200 K": 0.821, "250 K": 0.943, "300 K": 1.04, "400 K": 1.17, "500 K": 1.25, "600 K": 1.3}}, "dielectric_response": {"method": "Perturbation theory in r²SCAN+rVV10 by our DFT code, on a shifted 2×2×2 mesh, with the ions' part from the harmonic modes at Γ. One soft mode can dominate that part in a cell.", "known_error": "These weren't themselves checked against measurements. In 356 oxide cells both constants were a median 2% above those of a method in VASP, whose static constant erred by about 25% against measured oxides. That one was 1.6 to 1.8 times too high for five of nine films with much La or Zr, and only 0.4 to 0.6 of the four highest measured constants, those of Nb₂O₅, SrTa₂O₆, LaLuO₃ and a bismuth borate.", "electronic_dielectric_constant": 3.12, "static_dielectric_constant": 5.84, "mean_born_charges_e": {"B": 1.9, "N": -2.13, "O": -1.8, "Si": 3.21}}, "notes_on_the_results": {"caution": ["In this cell, as last relaxed in r²SCAN+rVV10 by our DFT code, boron has only two neighbours within 2 Å at 1 of 6 sites. The learned potential's fast quench often leaves such atoms, which a real glass needn't have. In r²SCAN+rVV10, cells with them typically have a harmonic mode at 1,800 to 2,100 cm⁻¹, which cells without them lack."]}, "run_times": ["r²SCAN+rVV10 relaxation, perturbation theory with a field and Allen–Feldman sums in our DFT code (96 atoms): 421 s on 16 vCPUs (AMD EPYC)."]}